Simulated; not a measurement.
{"subject": "Segregation of In to the coincidence interface of Cu(111) with β-Si3N4(0001)", "series": ["Guests at the coincidence interface of Cu(111) with β-Si3N4(0001), in which the guest changes", "In at the interfaces of Cu (fcc), in which the other material or the faces that meet changes"], "method": "Plane-wave PAW r²SCAN, at a cutoff of 510 eV, with no spin–orbit coupling, zero-point energy or entropy. The periodic cell has 116 sites and one guest for every 0.50 nm² of the interface, 7.6 Å from its images. Its size is fixed, and its second interface, whose atoms are held, is 14.0 Å away across the Cu. The learned potential PET-MAD proposed forms at the interface from 20 starts. r²SCAN relaxed 6 of those forms, mostly the likeliest to be lowest. The perfect crystal, in a cell of 108 sites, was searched likewise. The starts had the guest both on sites and in holes, and an atom that it replaces goes to the perfect crystal. A guest beside a vacancy wasn't tried, and a large one may lie lower there. Nor was it tried on the sites of the Si3N4 or inside that, where it may lie lower. Relaxations ran to 0.015 eV/Å, looser than the program's default, on 6 k-points with a Gaussian smearing of 0.25 eV. Each energy is a single point on 42 k-points, at a smearing of 0.15 eV, with a search for lower electronic states, extrapolated to no smearing. In those the program solves a few k-points and interpolates to the rest, which isn't its default, and the search's trials take a coarser mesh. The other cells' meshes are about as dense. The other methods are such single points on r²SCAN's lowest structures, scaled to their own volume of Cu: PBEsol (480 eV, lengths × 0.9964) and RPBE (480 eV, lengths × 1.0269). Neighbours are an element's atoms up to 1.25 times as far as its nearest. A segregation energy is a form's energy less that of the guest's lowest form in the perfect crystal, so a negative one means that the interface binds it. Whether the guest would dissolve or precipitate isn't tested.", "known_errors": "In our tests on 6 cases at interfaces, twice the area moved the lowest segregation energy by 0.04 eV on average (8% of the mean size, and at most 0.11 eV), and the change in the work of separation by 0.07 eV on average (8% of the mean size, and at most 0.18 eV). Harder searches on other potentials found a form over 0.05 eV lower, in the bulk or at the interface, in none of 20 random cases, and on the faces in 4 of 20. None of those tests had a compound wire or SiO2. ", "lab_check": "Too few measurements could be compared to pass or fail our segregation energies at interfaces. Against the only one, a loosely measured enthalpy at Al's interface with Al₂O₃, r²SCAN bound the guest too weakly, by 57% of the measured size.", "clean_interface": {"method": "r²SCAN", "surface_cells_of_wire_and_partner": [9, 1], "angle_between_their_shortest_lattice_vectors_deg": 0.0, "wire_strain_percent": 0, "partner_principal_strains_percent": [-0.3, -0.3], "wire_thickness_A": 14.0, "partner_thickness_A": 11.8, "wire_atoms_in_a_full_layer": 9, "wire_atoms_added_at_the_interface": -3, "wires_outer_layers": [{"atoms": 6, "spacing_from_the_partners_first_layer_A": 1.36}], "pairs_across_the_interface": {"Cu-N": {"shortest_A": 2.0, "within_2.44_A": {"pairs_per_nm2": 12.0, "mean_A": 2.01}}, "Cu-Si": {"shortest_A": 2.43, "within_2.92_A": {"pairs_per_nm2": 12.0, "mean_A": 2.51}}}, "work_of_separation_J_m2": 2.74, "parted_face": "The faces keep the interface's own arrangement or number of atoms, so they aren't both perfect.", "work_of_adhesion_against_a_perfect_face_J_m2": 2.17, "work_of_parting_one_layer_within_the_wire_J_m2": 2.68, "found_by": "learned potentials' searches over translations and the number of the wire's atoms, with the lowest forms relaxed in r²SCAN. The orientation and termination were chosen, and the interface was kept sharp."}, "in_the_perfect_crystal": [{"form": "in place of Cu", "r²SCAN": {"site_without_the_guest": {"neighbours": "12 Cu at a mean 2.53 Å", "Voronoi_volume_A3": 11.4}, "guest_to_neighbours_A": {"Cu": [2.61, 2.62, 2.62, 2.62, 2.62, 2.62, 2.62, 2.62, 2.62, 2.62, 2.62, 2.62]}, "guest_Voronoi_volume_A3": 12.7, "largest_move_of_the_host_A": 0.09, "guest_Bader_charge_e": 0.41, "guest_Hirshfeld_moment_muB": 0.0}, "PBEsol": {"guest_Hirshfeld_moment_muB": 0.0}, "RPBE": {"guest_Hirshfeld_moment_muB": 0.0}}], "at_the_interface": [{"form": "in place of Cu, 2.8 Å from the plane (the roomiest site)", "such_places_per_nm2": 6.02, "r²SCAN": {"site_without_the_guest": {"neighbours": "10 Cu at a mean 2.51 Å", "Voronoi_volume_A3": 13.0}, "guest_off_that_site_A": 0.32, "guest_to_neighbours_A": {"Cu": [2.55, 2.57, 2.57, 2.58, 2.59, 2.63, 2.66, 2.76, 2.79, 2.8], "N": [3.29, 3.66], "Si": [3.44, 3.64]}, "guest_Voronoi_volume_A3": 14.9, "largest_move_of_the_host_A": 0.24, "guest_Bader_charge_e": 0.48, "guest_Hirshfeld_moment_muB": 0.0, "segregation_energy_eV": -0.41}, "PBEsol": {"guest_Hirshfeld_moment_muB": 0.0}, "RPBE": {"guest_Hirshfeld_moment_muB": 0.0}}, {"form": "in place of Cu, 2.7 Å from the plane", "such_places_per_nm2": 6.02, "r²SCAN": {"site_without_the_guest": {"neighbours": "11 Cu at a mean 2.53 Å", "Voronoi_volume_A3": 12.3}, "guest_to_neighbours_A": {"Cu": [2.5, 2.54, 2.55, 2.59, 2.61, 2.64, 2.66, 2.67, 2.68, 2.69, 2.75], "Si": [3.45]}, "guest_Voronoi_volume_A3": 13.7, "largest_move_of_the_host_A": 0.21, "guest_Bader_charge_e": 0.43, "guest_Hirshfeld_moment_muB": 0.0, "segregation_energy_eV": -0.15}}, {"form": "in place of Cu, 0.7 Å from the plane", "such_places_per_nm2": 6.02, "r²SCAN": {"site_without_the_guest": {"neighbours": "1 N at a mean 2.01 Å, 7 Cu at a mean 2.57 Å and 3 Si at a mean 2.94 Å", "Voronoi_volume_A3": 12.8}, "guest_to_neighbours_A": {"N": [2.19], "Cu": [2.52, 2.58, 2.59, 2.61, 2.66, 2.76, 2.8], "Si": [2.76, 3.19, 3.26]}, "guest_Voronoi_volume_A3": 14.5, "largest_move_of_the_host_A": 0.2, "guest_Bader_charge_e": 0.75, "guest_Hirshfeld_moment_muB": 0.0, "segregation_energy_eV": -0.15}}, {"form": "in place of Cu, 2.7 Å from the plane (the tightest site)", "such_places_per_nm2": 6.02, "r²SCAN": {"site_without_the_guest": {"neighbours": "12 Cu at a mean 2.53 Å", "Voronoi_volume_A3": 11.4}, "guest_to_neighbours_A": {"Cu": [2.56, 2.57, 2.59, 2.59, 2.6, 2.6, 2.61, 2.61, 2.62, 2.63, 2.63, 2.64]}, "guest_Voronoi_volume_A3": 12.5, "largest_move_of_the_host_A": 0.12, "guest_Bader_charge_e": 0.37, "guest_Hirshfeld_moment_muB": 0.0, "segregation_energy_eV": 0.08}}, {"form": "in place of Cu, 0.7 Å from the plane", "such_places_per_nm2": 6.02, "r²SCAN": {"site_without_the_guest": {"neighbours": "1 N at a mean 2.00 Å, 7 Cu at a mean 2.52 Å and 2 Si at a mean 2.69 Å", "Voronoi_volume_A3": 12.2}, "guest_to_neighbours_A": {"N": [2.19], "Cu": [2.53, 2.56, 2.56, 2.6, 2.6, 2.62, 2.67], "Si": [2.58, 3.06]}, "guest_Voronoi_volume_A3": 13.7, "largest_move_of_the_host_A": 0.25, "guest_Bader_charge_e": 0.59, "guest_Hirshfeld_moment_muB": 0.0, "segregation_energy_eV": 0.12}}, {"form": "interstitial, 1.3 Å from the plane", "such_places_per_nm2": 2.01, "r²SCAN": {"nearest_site_of_the_clean_cell_A": 1.88, "guest_to_neighbours_A": {"N": [2.14], "Cu": [2.4, 2.4, 2.4, 2.83, 2.84, 2.84], "Si": [2.8, 2.81, 2.82]}, "guest_Voronoi_volume_A3": 14.1, "largest_move_of_the_host_A": 0.41, "guest_Bader_charge_e": 0.69, "guest_Hirshfeld_moment_muB": 0.0, "segregation_energy_eV": 1.43}}], "lowest_form": {"segregation_energy_eV": {"r²SCAN": -0.41, "PBEsol": -0.43, "RPBE": -0.42}, "agreement": "The methods agree on the sign. In r²SCAN, PBEsol and RPBE the interface binds the guest. They span 0.02 eV, or 5% of the largest."}, "cohesion": {"method": "The cell is parted between its two materials by 13 Å of vacuum, with a dipole correction, and relaxed. The change in the work of separation is the guest's energy on the faces less that in its lowest form at the interface (Rice and Wang's measure), so a positive one strengthens it and a negative one embrittles it. This is ideal brittle parting, with no plasticity, and it matters only as far as the guest gathers there. r²SCAN relaxed 5 of the potential's forms on the faces. Some places that would also draw an added Cu atom out of the perfect crystal aren't counted for an added guest. The two materials stay joined at the cell's second interface.", "lab_check": "This sort missed its lab check, of the sign of a guest's effect on adhesion. With the guest in the lowest form that counted on either face, r²SCAN (in some cases r²SCAN+rVV10) had the right sign in 12 of 13 cases where it lowers a measured adhesion, and in 6 of 11 where it raises one (3 of 11 before we found values on oxides' faces unsound, and stopped counting them). With the guest kept on the wire's face those were 9 of 13 and 9 of 11. Most of the measurements are loose, and a bare face can be far more reactive than a real one.", "doubts": ["Some of these results are doubtful; see the notes after them."], "with_the_guest_on_the_face_of_the_wire": {"form": "in place of Cu, 0.5 Å beyond the outermost plane of the face of Cu", "r²SCAN": {"site_without_the_guest": {"neighbours": "7 Cu at a mean 2.49 Å"}, "guest_off_that_site_A": 0.48, "guest_to_neighbours_A": {"Cu": [2.61, 2.62, 2.63, 2.64, 2.83, 2.86, 2.88]}, "largest_move_of_the_host_A": 0.08, "guest_Bader_charge_e": 0.3, "guest_Hirshfeld_moment_muB": 0.0, "change_in_work_function_eV": 0.13, "segregation_energy_eV": -1.39}, "PBEsol": {"guest_Hirshfeld_moment_muB": 0.0}, "RPBE": {"guest_Hirshfeld_moment_muB": 0.0}, "change_in_work_of_separation_eV_per_guest": {"r²SCAN": -0.98, "PBEsol": -0.94, "RPBE": -0.69}}, "with_the_guest_on_the_face_of_the_other_material": {"form": "added, 1.0 Å beyond the outermost plane of the face of Si3N4", "r²SCAN": {"guest_to_neighbours_A": {"N": [2.21, 2.35], "Si": [2.63]}, "largest_move_of_the_host_A": 1.38, "guest_Bader_charge_e": 0.83, "guest_Hirshfeld_moment_muB": 0.56, "change_in_work_function_eV": -0.74}, "PBEsol": {"guest_Hirshfeld_moment_muB": 0.53}, "RPBE": {"guest_Hirshfeld_moment_muB": 0.51}}, "notes_on_the_results": {"doubts": ["The clean Cu parts more easily within itself, so this isn't where the joint would break, and its own atoms may also gain by staying on the other face.", "So its faces are metastable, and the value of a guest that disturbs them is unsure by up to about 0.7 eV.", "The bare Si3N4 is rough and soft. "]}}, "structure": {"about": "The lowest form at the interface, relaxed in r²SCAN, in Å, from the guest outwards. The interface is normal to z.", "cell": [[7.585, 0.0, 0.0], [-3.792, 6.569, 0.0], [0.0, 0.0, 25.863]], "atoms": "In 0.00 0.00 0.00; Cu -2.53 0.01 -0.37; Cu -1.22 2.23 -0.36; Cu 1.51 -0.81 1.92; Cu -1.23 -2.25 -0.27; Cu 1.35 2.20 -0.25; Cu 1.39 -2.21 -0.27; Cu 2.65 -0.03 -0.26; Cu -1.20 0.73 -2.38; Cu 0.09 -1.49 -2.36; Cu 1.36 0.72 -2.34; N -1.09 0.68 3.02; Cu 0.07 -2.80 1.77; Si -0.83 -1.05 3.17; Si 0.26 1.80 3.16; Cu 2.84 1.43 1.78; N 1.62 0.72 3.21; Cu -2.45 -1.49 -2.35; Cu 0.10 2.91 -2.36; Cu 2.62 -1.47 -2.37; Cu -3.70 2.19 -0.27; N -2.45 -1.66 3.20; Si -2.74 1.30 3.15; Cu 3.86 -2.20 -0.25; Cu 2.68 -3.09 1.77; Cu -3.73 0.73 -2.38; Cu -2.46 2.92 -2.37; Cu 4.08 -0.71 1.77; Cu -1.17 -0.74 -4.41; Cu 0.10 1.44 -4.41; Cu 1.35 -0.75 -4.42; N -0.08 -1.53 4.67; N -2.48 3.02 3.18; Si 2.47 0.23 4.62; Cu -2.43 1.44 -4.42; Cu 0.09 -2.94 -4.42; Cu 2.62 1.45 -4.42; N 0.29 2.69 4.66; Si 1.31 -2.56 4.61; N 2.68 -1.50 4.52; N -3.52 0.90 4.66; Cu 2.63 -2.94 -4.43; Cu 3.90 -0.74 -4.43; N -1.10 0.69 6.06; Cu -4.98 2.90 -2.35; Cu 5.13 -3.08 1.79; Si -0.91 -1.03 6.10; Si 0.28 1.72 6.09; N 1.68 0.70 6.09; Cu 0.09 -0.02 -6.51; Si 4.28 -2.17 4.61; Si -2.69 1.37 6.09; N -2.50 -1.72 6.09; Cu -1.15 -2.21 -6.46; Cu -2.40 -0.01 -6.50; Cu -1.15 2.14 -6.50; Cu 1.37 2.17 -6.46; Cu 1.37 -2.22 -6.47; Cu 2.64 -0.02 -6.47; N -2.50 3.09 6.09; Cu 5.15 -2.94 -4.41; N -0.11 -1.52 7.55; Cu -3.67 2.16 -6.46; Cu 3.91 -2.22 -6.47; Si 2.49 0.22 7.54; N 0.30 2.66 7.55; Si 1.30 -2.53 7.54; N 2.68 -1.50 7.52; N -3.52 0.92 7.55; Cu 1.35 0.73 -8.51; Cu 0.13 -1.48 -8.53; Cu -1.13 0.70 -8.81; Si 4.27 -2.19 7.54; Cu -2.35 -1.47 -8.51; Cu 0.12 2.88 -8.53; Cu 2.66 -1.49 -8.50; N -1.11 0.69 9.00; Si -0.91 -1.02 9.00; Si 0.27 1.72 9.00; N 1.68 0.71 8.99; Cu -2.40 2.84 -8.51; Cu -3.65 0.69 -8.53; N -2.49 -1.73 8.99; Si -2.70 1.37 9.00; N -2.52 3.10 8.99; Cu -4.92 2.89 -8.47; N -0.11 -1.51 10.46; Cu 1.41 -0.65 -10.50; Si 2.48 0.22 10.44; N 0.29 2.66 10.45; Si 1.29 -2.53 10.44; N 2.68 -1.50 10.46; Cu 2.62 1.45 -10.48; Cu 0.15 -3.01 -10.48; Cu -1.05 -0.84 -10.86; Cu 0.17 1.52 -10.86; N -3.52 0.92 10.45; Cu 2.57 -3.02 -10.50; Cu -2.48 1.40 -10.86; Cu 4.04 -0.82 -10.50; Si 4.26 -2.19 10.44; Si -0.91 -1.02 11.93; N 1.65 0.71 11.88; N -1.12 0.69 11.97; Si 0.26 1.73 11.93; Cu 5.25 -2.92 -10.48; N -2.49 -1.72 11.88; Si -2.71 1.37 11.93; N -2.52 3.09 11.88; N -0.10 -1.51 -12.50; Si 2.48 0.26 -12.54; N 0.28 2.68 -12.50; Si 1.25 -2.54 -12.54; N 2.67 -1.50 -12.54; N -3.54 0.91 -12.50; Si 4.29 -2.21 -12.54"}, "run_times": ["relaxations with the learned potential PET-MAD, which propose the guest's sites, 3 runs (108 to 116 atoms): 114 to 200 s each on 16 vCPUs (AMD EPYC, Intel Xeon).", "r²SCAN relaxation, 21 runs (108 to 117 atoms): 95 to 1,019 s each on 8 vCPUs (AMD EPYC, Intel Xeon).", "r²SCAN single point, with a search for lower electronic states, in the DFT code, 3 runs (108 to 116 atoms): 29 to 62 s each on one H200.", "r²SCAN single point, with a search for lower electronic states, in the DFT code, 10 runs (108 to 117 atoms): 343 to 1,169 s each on 16 vCPUs (AMD EPYC, Intel Xeon).", "PBEsol stresses of the perfect crystal, for its lattice, in the DFT code (1 atoms): 4 s on 16 vCPUs (AMD EPYC).", "PBEsol single point, with a search for lower electronic states, in the DFT code, 3 runs (108 to 116 atoms): 22 to 25 s each on one H200.", "RPBE stresses of the perfect crystal, for its lattice, in the DFT code (1 atoms): 5 s on 16 vCPUs (AMD EPYC).", "RPBE single point, with a search for lower electronic states, in the DFT code, 3 runs (108 to 116 atoms): 24 to 31 s each on one H200.", "RPBE single point, with a search for lower electronic states, in the DFT code, 2 runs (108 to 117 atoms): 30 to 43 s each on one H100.", "PBEsol single point, with a search for lower electronic states, in the DFT code, 3 runs (116 atoms): 359 to 1,035 s each on 16 vCPUs (AMD EPYC, Intel Xeon, Intel Xeon 6975P-C).", "RPBE single point, with a search for lower electronic states, in the DFT code, 3 runs (116 atoms): 471 to 1,157 s each on 16 vCPUs (AMD EPYC 9755, Intel Xeon).", "r²SCAN single point, with a search for lower electronic states, in the DFT code (117 atoms): 76 s on one H100.", "PBEsol single point, with a search for lower electronic states, in the DFT code, 2 runs (116 to 117 atoms): 34 to 36 s each on one H100."]}